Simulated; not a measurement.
{"series": "CH3C(C)NC*, on the clean faces of conductors", "what_changes": "the face", "about": "These values are gathered from the members' own records, and the series may have further members that aren't given here. A pair of members is compared in the methods that have both. The methods disagree on it if two put it in opposite orders, each by more than any stated margin, and it's otherwise too close to tell if one is within that margin. Signs are counted likewise. A percentage is null where the mean size is within the margin. Agreement between methods doesn't show that they're right.", "quantities": [{"quantity": "the energy of 4 CH4(g) + NH3(g) → CH3C(C)NC* + 8 H2(g), in eV", "methods_and_checks": ["Plane-wave PAW DFT. rev-vdW-DF2 made the structures and vibrations, from starts that learned potentials proposed, and r²SCAN+rVV10, optB88-vdW and RPBE are single points on those structures. optB88-vdW is close kin to rev-vdW-DF2, so their agreement shows little, and RPBE has no dispersion, so it binds large fragments too weakly. A star marks what is adsorbed. Each fragment is alone in its cell on a clean face, where a film that grows is crowded and rough. Energies are electronic, with no zero-point energy unless they say so. Against 9 binding energies of H, O and small molecules on Ru, Rh and Ir, derived from measurements, the mean absolute error was 0.33 eV (29% of the mean size) in rev-vdW-DF2, 0.49 (43%) in r²SCAN+rVV10, 0.33 (29%) in optB88-vdW and 0.29 (25%) in RPBE. In rev-vdW-DF2, all of them were too strong. RPBE's error is mostly that of NH₃ and two alkanes, which it binds too weakly or not at all. In rev-vdW-DF2, 7 differences between them of over 0.2 eV (0.61 on average) were 25% off, and 100% had the right sign. So rev-vdW-DF2 missed our pass mark (0.2 eV and 25%, with differences under 50% off and 85% right in sign). Trends between faces are barely tested. No measured case had a halogen, a precursor or a large ligand, or was on Mo or a compound."], "members": [{"member": "CoAl(110)", "note": "It has a moment, but r²SCAN+rVV10 would make the whole slab a magnet. So that method ran without spin, and its energy includes rev-vdW-DF2's change with spin, of -0.01 eV. It had the program's warning on its electronic state: unconfirmed state.", "rev-vdW-DF2": 4.57, "r²SCAN+rVV10": 5.21, "optB88-vdW": 4.6, "RPBE": 5.9}, {"member": "CoSi(100)", "rev-vdW-DF2": 5.52, "r²SCAN+rVV10": 6.18, "optB88-vdW": 5.5, "RPBE": 7.04}, {"member": "Ni(111)", "rev-vdW-DF2": 4.97, "r²SCAN+rVV10": 5.81, "optB88-vdW": 4.98, "RPBE": 6.48}], "agreement": {"margin": 0.05, "all methods but RPBE": {"on_each_member's_sign": {"agree": 3, "disagree": 0}, "on_each_pair's_order": {"agree": 3, "disagree": 0}}, "all methods": {"on_each_member's_sign": {"agree": 3, "disagree": 0}, "on_each_pair's_order": {"agree": 3, "disagree": 0}}, "r²SCAN+rVV10 against rev-vdW-DF2": {"on_each_member's_sign": {"agree": 3, "disagree": 0}, "on_each_pair's_order": {"agree": 3, "disagree": 0}, "mean_difference": 0.713, "mean_absolute_difference_as_percent_of_the_mean_size": 14.2, "mean_absolute_difference_in_changes_between_members_as_percent_of_their_mean_size": 21.1}, "optB88-vdW against rev-vdW-DF2": {"on_each_member's_sign": {"agree": 3, "disagree": 0}, "on_each_pair's_order": {"agree": 3, "disagree": 0}, "mean_difference": 0.00667, "mean_absolute_difference_as_percent_of_the_mean_size": 0.4, "mean_absolute_difference_in_changes_between_members_as_percent_of_their_mean_size": 5.3}, "RPBE against rev-vdW-DF2": {"on_each_member's_sign": {"agree": 3, "disagree": 0}, "on_each_pair's_order": {"agree": 3, "disagree": 0}, "mean_difference": 1.45, "mean_absolute_difference_as_percent_of_the_mean_size": 29.0, "mean_absolute_difference_in_changes_between_members_as_percent_of_their_mean_size": 20.0}}}]}